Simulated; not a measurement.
{"formula": "MgAl2Te4", "space_group": "I-4", "property": "Seebeck coefficient against doping and temperature", "of": {"carriers": "electrons"}, "method": {"name": "Boltzmann equation at a constant relaxation time, on r²SCAN's bands with spin–orbit coupling and without rVV10", "program": "The DFT code and BoltzTraP2 26.3.1", "known_error": "In our only tests with gaps over 1 eV in r²SCAN, on three oxides and TiCoSb, whose gaps reach 2.2 eV, it fell short of all 14 measured coefficients, typically by a third."}, "notes": ["BoltzTraP2 interpolated the bands from 296 k-points that symmetry leaves distinct, and misses further points near the edges by about 2 meV.", "Each mass is that of one parabolic band with as many electrons and the same conductivity or Seebeck coefficient.", "The values without an axis are for grains of all orientations side by side.", "While one sign of carrier conducts, the coefficient depends on how the relaxation time changes with energy, and not on its length. The second set of values has scattering in proportion to the density of states, which in doped crystals missed measurements by more, nearly always falling short, and sometimes had the wrong sign.", "Doping only moves the Fermi level in the static crystal's bands, which is crude at 10²¹ per cm³. Phonon drag and polarons are left out, and whether the crystal can be so doped or so heated isn't calculated.", "The remaining notes are on the crystal's structure and ground state.", "The gap in r²SCAN+rVV10 is typically 20 to 30% too narrow, by our tests.", "With spin–orbit coupling a gap in r²SCAN+rVV10 is usually too narrow, so it needn't be nearer the real one than the gap without."], "caution": "The crystal's structure or ground state is in some doubt; see the notes after the results.", "values": {"net_doping_per_cm3": [1e+18, 1e+19, 1e+20, 1e+21], "seebeck_coefficient_microvolt_per_K": {"300 K": [-524, -328, -152, -54], "600 K": [-632, -435, -246, -102], "900 K": [-699, -501, -307, -141]}, "seebeck_coefficient_with_scattering_by_density_of_states_microvolt_per_K": {"300 K": [-450, -259, -101, -19], "600 K": [-557, -360, -176, -44], "900 K": [-617, -419, -228, -70]}, "seebeck_coefficient_by_axis_microvolt_per_K": {"a": {"300 K": [-534, -338, -158, -57], "600 K": [-640, -443, -253, -109], "900 K": [-708, -511, -317, -150]}, "c": {"300 K": [-508, -313, -143, -47], "600 K": [-618, -420, -233, -87], "900 K": [-680, -482, -289, -121]}}, "conductivity_over_relaxation_time_1e18_per_ohm_m_s": {"300 K": [0.047, 0.47, 4.6, 45], "600 K": [0.046, 0.46, 4.5, 43], "900 K": [0.044, 0.44, 4.3, 41]}, "conductivity_over_relaxation_time_by_axis_1e18_per_ohm_m_s": {"a": {"300 K": [0.041, 0.42, 4.3, 45], "600 K": [0.043, 0.43, 4.4, 44], "900 K": [0.043, 0.43, 4.3, 43]}, "c": {"300 K": [0.058, 0.57, 5.2, 44], "600 K": [0.05, 0.5, 4.9, 41], "900 K": [0.045, 0.45, 4.4, 37]}}, "fermi_level_above_the_conduction_band_bottom_eV": {"300 K": [-0.08, -0.02, 0.06, 0.25], "600 K": [-0.23, -0.11, 0.02, 0.23], "900 K": [-0.41, -0.23, -0.04, 0.2]}, "conductivity_mass_in_electron_masses": {"300 K": [0.6, 0.6, 0.61, 0.63], "600 K": [0.62, 0.62, 0.62, 0.65], "900 K": [0.64, 0.64, 0.65, 0.69]}, "seebeck_mass_in_electron_masses": {"300 K": [1.3, 1.3, 1.3, 1.8], "600 K": [1.5, 1.5, 1.5, 1.8], "900 K": [1.6, 1.6, 1.7, 1.9]}, "highest_power_factor_over_relaxation_time_1e10_W_per_m_K2_s": {"300 K": 13, "600 K": 45, "900 K": 81}, "doping_at_that_power_factor_per_cm3": {"300 K": 1e+21, "600 K": 1e+21, "900 K": 1e+21}, "seebeck_coefficient_at_that_power_factor_microvolt_per_K": {"300 K": -54, "600 K": -102, "900 K": -141}, "with_a_coefficient_of_at_least_100_microvolt_per_K": {"highest_power_factor_over_relaxation_time_1e10_W_per_m_K2_s": {"300 K": 12}, "doping_at_that_power_factor_per_cm3": {"300 K": 3e+20}, "seebeck_coefficient_at_that_power_factor_microvolt_per_K": {"300 K": -102}}, "gap_of_these_bands_eV": 2.36}, "structure": {"cell": {"a": 6.194, "c": 11.756}, "sites": [["Mg", "2a", 0, 0, 0], ["Al", "2b", 0, 0, 0.5], ["Al", "2c", 0, 0.5, 0.25], ["Te", "8g", 0.23, 0.2462, 0.6359]], "relaxed_in": "r²SCAN+rVV10", "starting_structure": "a calculated one, made by putting other elements into a structure from the Materials Project or the Crystallography Open Database and relaxing it with the learned potential PET-OMat"}, "ground_state": {"method": "r²SCAN+rVV10", "program": "dft", "energy_above_hull_meV_per_atom": 0, "magnetic_order": "none"}, "notes_on_the_results": {"notes": ["The bands have a gap of 2.36 eV, against a gap of 2.61 eV without spin–orbit coupling.", "Within 0.3 eV of their bottom, the conduction bands have minima at the zone-boundary point k = (0, 0, 1) (one valley), at Γ (one valley, 0.03 eV higher), at a point near k = (0.04, 0.04, 1) (one valley, in one spin–orbit branch, 0.06 eV higher), at the zone-boundary point k = (0, 0, 1) (one valley, 0.14 eV higher) and further off at other points. Here k is in the reciprocal axes of the conventional cell. Valleys with a barrier of under 15 meV between them count as one. Where the coupling parts the spins, a valley that is named for a point may lie beside it.", "The highest power factor is sought among the dopings of 10¹⁷ to 10²¹ per cm³ that give the coefficient the carriers' own sign, and leave the Fermi level within 0.5 eV of the gap. At 300, 600 and 900 K it is still rising at one of those limits. At 300 K its coefficient is under 100 μV/K in size, so the carriers' own conduction of heat would leave a poor thermoelectric.", "The remaining notes are on the crystal's structure and ground state.", "Learned potentials relaxed some other structures of this formula and put them higher, and DFT didn't calculate them, so one may still be lower."]}, "run_times": {"this_property": ["r²SCAN single point, 2 runs (7 atoms): 8 s (4×4×4 k-mesh) and 15 s (200 k-points) on 4 vCPUs (AMD EPYC).", "r²SCAN single point with band energies, 5 runs (7 atoms, 4×4×4 k-mesh): from 10 s (bands at 15 k-points) to 19 s (bands at 56 k-points) on 4 vCPUs (AMD EPYC), summing to 69 s.", "r²SCAN+SOC single point with band energies, 3 runs (7 atoms, 4×4×4 k-mesh): from 13 s (bands at 34 k-points) to 43 s (bands at 138 k-points) on 16 vCPUs, summing to 91 s.", "BoltzTraP2, band interpolation and Boltzmann transport (7 atoms, 18 bands, 296 irreducible k-points): 7 s on 4 vCPUs (Intel Xeon).", "BoltzTraP2, band interpolation and search for valleys (7 atoms, 18 bands, 296 irreducible k-points): 3 s on 4 vCPUs (Intel Xeon).", "Together these used 31 vCPU-minutes."]}}